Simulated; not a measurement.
{"material": "amorphous Ti₈₁Nb₁₉ oxide", "family": "optical oxide films and glasses", "design": {"base": "Ti", "second": "Nb", "second_percent": 19, "third": null, "third_percent": 0, "fourth": null, "fourth_percent": 0}, "nominal_atomic_percent": {"Nb": 6.14, "O": 67.69, "Ti": 26.17}, "method": "One cell of this glass, which learned potentials quenched from the melt and DFT then relaxed. One cell's values scatter about the glass's. Springs kept the hot anions from pairing. So fast a quench leaves more disorder than a real glass has, and the composition may really crystallise or unmix. VASP then calculated the cells in r²SCAN+rVV10 at one k-point, without spin. A cell counts as relaxed if no force is over 0.15 eV/Å. A learned potential proposes how the ions follow a strain or a field, and directions in which it slides are pinned. That can leave one cell's modulus a fifth too high. The moduli are Voigt's averages, an upper bound. Neighbours are counted within 1.32 times the cation's usual distance to its three nearest anions, and their means are over the cations. The mean bond length averages each kind of bond's median. The formation energy is from the elements' crystals and molecules, whose runs had their own cutoff and k-meshes, with no correction. The electrons' responses are plain r²SCAN's. The spectrum is of independent electrons on a finer mesh, with the empty bands raised by HSE06's shift. Tauc's line is fitted where α is 30,000 to 200,000 per cm, and no gap is given where it ends well below the cells' lowest transitions. The index is at 633 nm, from ε∞ in a finite field, with that spectrum's dispersion.", "check_against_measurements": {"summary": "Against measurements on dense films and bulk glasses of oxides and oxynitrides, this method's mean error, and its root-mean-square error in a change, were: density 1% low and 5% (45 cases); Young's modulus 18% low and 21% (29 cases); index 1% high and 3% (34 cases); dielectric constant κ 3% low and 37% (76 cases); Tauc gap 13% low and 23% (31 cases, and 1 with no value). Over amorphous materials of all sorts, they were 1% high and 2% for 50 bond lengths, and 1% high and 13% for 53 coordination numbers. No formation energy or thermal conductivity was compared.", "properties": {"density": {"bar": "met", "least_change_taken_as_resolved": "12%"}, "Young's modulus": {"bar": "missed, with an error in a change of 21% (23% among films), against a bar of 11% and 64% for predicting no change", "least_change_taken_as_resolved": "26%"}, "refractive index": {"bar": "missed, with an error in a change of 4.1% among films, against a bar of 3.5% and 19% for predicting no change", "least_change_taken_as_resolved": "7%"}, "dielectric constant κ": {"bar": "missed, with an error in a change of 37% (45% among films), against a bar of 15% and 90% for predicting no change", "least_change_taken_as_resolved": "57%"}, "Tauc gap": {"bar": "missed, with an error in a change of 23%, against a bar of 9% and 39% for predicting no change", "least_change_taken_as_resolved": "26%"}, "mean bond length": {"bar": "missed, with an error in a change of 2.7% among films, against a bar of 2% and 22% for predicting no change", "least_change_taken_as_resolved": "4%"}, "mean coordination number": {"bar": "missed, with an error in a change of 13% (15% among films), against a bar of 10% and 69% for predicting no change", "least_change_taken_as_resolved": "17%"}}}, "atoms_in_the_cell": {"Nb": 6, "O": 67, "Ti": 26}, "density_g_per_cm3": 4.165, "youngs_modulus_gpa": 122.328, "mean_coordination": 5.75, "mean_bond_length_angstrom": 1.946, "formation_energy_ev_per_atom": -3.194, "static_dielectric_constant": 31.29, "refractive_index": 2.431, "tauc_gap_ev": 4.029, "bulk_modulus_gpa": 107.901, "shear_modulus_gpa": 46.653, "electronic_dielectric_constant": 5.548, "hse06_gap_between_levels_at_gamma_ev": 4.046, "failures": [], "structure_from_the_learned_potential": {"cubic_cell_side_angstrom": 10.448, "positions_angstrom": {"Nb": [[10.005, 2.498, 3.759], [4.869, 3.996, 4.574], [9.006, 1.803, 0.086], [3.711, 3.181, 1.507], [5.035, 8.183, 0.549], [8.395, 6.471, 7.894]], "O": [[1.593, 1.155, 5.852], [0.372, 0.792, 3.419], [1.594, 3.876, 7.992], [1.908, 7.37, 7.242], [3.406, 7.596, 1.356], [4.35, 5.919, 4.804], [6.441, 1.719, 6.464], [8.525, 10.25, 9.826], [9.062, 6.585, 6.129], [9.81, 7.571, 3.607], [0.949, 9.1, 1.853], [8.713, 9.496, 4.825], [10.069, 5.659, 8.648], [5.447, 9.632, 1.572], [6.175, 9.54, 6.879], [8.478, 8.26, 8.218], [8.284, 0.199, 7.253], [6.042, 0.005, 4.288], [7.734, 6.272, 3.647], [1.64, 6.82, 10.04], [3.695, 10.107, 5.503], [9.424, 7.268, 0.85], [9.486, 2.584, 2.049], [8.272, 4.992, 1.491], [7.356, 1.707, 0.908], [3.442, 3.968, 5.95], [0.049, 0.715, 0.633], [3.126, 10.305, 2.71], [3.828, 8.23, 9.319], [5.237, 6.228, 10.09], [3.054, 4.593, 2.649], [8.393, 4.184, 7.498], [1.812, 6.713, 2.927], [8.898, 9.646, 2.114], [4.318, 7.622, 6.644], [0.389, 9.07, 9.415], [9.997, 4.663, 3.751], [5.719, 4.877, 3.071], [10.414, 3.125, 6.254], [5.668, 3.84, 0.682], [4.434, 2.394, 3.588], [6.509, 7.759, 4.965], [0.471, 5.269, 1.423], [5.384, 3.537, 8.488], [1.471, 3.149, 4.235], [1.475, 8.934, 4.453], [6.134, 7.052, 1.766], [6.28, 4.057, 5.697], [3.002, 4.52, 0.101], [3.787, 5.562, 8.012], [8.481, 1.796, 4.631], [3.828, 2.384, 9.984], [7.487, 2.243, 9.032], [2.58, 9.929, 7.9], [4.947, 1.578, 1.411], [10.132, 1.642, 8.562], [1.595, 5.645, 5.376], [4.325, 8.149, 3.774], [9.658, 3.569, 10.034], [7.796, 5.759, 9.763], [2.695, 0.09, 10.425], [0.209, 9.556, 6.782], [6.249, 8.415, 9.425], [3.181, 2.068, 7.698], [2.168, 2.23, 1.657], [6.535, 6.312, 7.531], [5.45, 0.516, 9.148]], "Ti": [[9.773, 9.042, 0.616], [4.85, 0.497, 2.883], [2.587, 8.386, 3.086], [3.565, 0.699, 8.895], [5.057, 6.974, 8.336], [7.435, 0.552, 5.532], [5.972, 2.2, 10.135], [3.113, 6.119, 6.346], [1.432, 4.99, 3.763], [10.065, 9.517, 3.482], [2.197, 6.0, 1.035], [6.798, 3.244, 7.382], [3.408, 3.737, 8.686], [6.975, 9.855, 8.498], [6.556, 5.426, 0.732], [1.712, 0.424, 1.423], [1.903, 9.891, 6.074], [1.988, 8.202, 8.794], [9.27, 6.009, 2.667], [9.847, 10.248, 8.178], [5.718, 6.689, 3.638], [1.84, 2.885, 6.205], [9.616, 5.43, 10.427], [5.043, 9.001, 5.508], [8.382, 7.615, 4.856], [10.124, 3.541, 8.002]]}}, "structure_relaxed_by_dft": {"cubic_cell_side_angstrom": 10.464, "positions_angstrom": {"Nb": [[10.031, 2.513, 3.752], [4.859, 3.992, 4.592], [9.02, 1.812, 0.115], [3.732, 3.187, 1.515], [5.038, 8.205, 0.563], [8.399, 6.458, 7.901]], "O": [[1.639, 1.15, 5.839], [0.383, 0.803, 3.396], [1.586, 3.877, 8.019], [1.915, 7.446, 7.226], [3.396, 7.609, 1.347], [4.348, 5.916, 4.822], [6.497, 1.724, 6.495], [8.557, 10.271, 9.828], [9.046, 6.574, 6.123], [9.826, 7.593, 3.612], [0.935, 9.113, 1.859], [8.727, 9.504, 4.839], [10.077, 5.685, 8.66], [5.413, 9.652, 1.596], [6.19, 9.56, 6.89], [8.446, 8.259, 8.226], [8.312, 0.198, 7.279], [6.068, 0.001, 4.306], [7.753, 6.306, 3.621], [1.663, 6.839, 10.022], [3.709, 10.117, 5.44], [9.443, 7.281, 0.866], [9.493, 2.587, 2.031], [8.284, 5.016, 1.489], [7.361, 1.627, 0.927], [3.421, 3.964, 5.965], [0.047, 0.707, 0.624], [3.098, 10.304, 2.703], [3.839, 8.265, 9.334], [5.227, 6.232, 10.105], [3.068, 4.586, 2.683], [8.403, 4.203, 7.512], [1.778, 6.71, 2.897], [8.914, 9.664, 2.117], [4.333, 7.641, 6.654], [0.391, 9.101, 9.421], [10.038, 4.68, 3.705], [5.729, 4.871, 3.089], [10.437, 3.122, 6.267], [5.693, 3.836, 0.675], [4.419, 2.382, 3.625], [6.505, 7.76, 4.972], [0.478, 5.263, 1.356], [5.354, 3.557, 8.462], [1.457, 3.153, 4.248], [1.465, 8.952, 4.448], [6.124, 7.055, 1.77], [6.266, 4.062, 5.721], [3.04, 4.527, 0.112], [3.761, 5.582, 8.018], [8.531, 1.783, 4.649], [3.873, 2.369, 10.018], [7.505, 2.297, 9.087], [2.619, 9.957, 7.895], [4.953, 1.588, 1.463], [10.157, 1.67, 8.584], [1.597, 5.679, 5.391], [4.317, 8.136, 3.773], [9.662, 3.58, 10.034], [7.792, 5.765, 9.77], [2.683, 0.095, 10.44], [0.232, 9.608, 6.795], [6.25, 8.423, 9.459], [3.167, 2.067, 7.75], [2.175, 2.244, 1.651], [6.526, 6.302, 7.56], [5.492, 0.516, 9.17]], "Ti": [[9.79, 9.062, 0.619], [4.827, 0.491, 2.939], [2.579, 8.39, 3.087], [3.592, 0.684, 8.934], [5.06, 6.979, 8.363], [7.471, 0.546, 5.542], [6.001, 2.164, 10.188], [3.106, 6.158, 6.365], [1.459, 5.005, 3.783], [10.086, 9.539, 3.493], [2.201, 6.015, 1.009], [6.806, 3.261, 7.405], [3.439, 3.734, 8.712], [7.02, 9.829, 8.509], [6.559, 5.435, 0.728], [1.705, 0.442, 1.441], [1.929, 9.898, 6.081], [1.99, 8.241, 8.808], [9.302, 6.045, 2.642], [9.89, 10.316, 8.192], [5.727, 6.682, 3.645], [1.846, 2.878, 6.23], [9.616, 5.417, 10.443], [5.061, 9.005, 5.525], [8.389, 7.621, 4.853], [10.151, 3.572, 8.014]]}}, "run_times": ["melt and quench on the learned potential PET-MAD-S 1.6 (with VASP's single points, to correct its pressure), 6 runs (99 atoms): 4,965 to 7,181 s each on 4 vCPUs (AMD EPYC, Intel Xeon).", "r²SCAN+rVV10 relaxation in VASP, 6 runs (99 atoms): 781 to 6,921 s each on 16 vCPUs (AMD EPYC, Intel Xeon).", "r²SCAN response to a field in VASP, 4 runs (99 atoms): 1,360 to 3,666 s each on 16 vCPUs (AMD EPYC, Intel Xeon).", "r²SCAN+rVV10 force constants in VASP, 4 runs (99 atoms): 1,073 to 2,251 s each on 16 vCPUs (AMD EPYC, Intel Xeon).", "r²SCAN+rVV10 elastic constants in VASP, 5 runs (99 atoms): 1,190 to 3,271 s each on 16 vCPUs (AMD EPYC).", "HSE06 levels in VASP, 4 runs (99 atoms): 205 to 388 s each on 16 vCPUs (AMD EPYC).", "r²SCAN optical spectrum in VASP, 4 runs (99 atoms): 600 to 1,587 s each on 16 vCPUs (AMD EPYC)."]}